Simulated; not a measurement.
{"property": "capture of carriers at a defect's level", "host": "hexagonal La₂O₃", "formula": "La2O3", "space_group": "P-3m1", "defect": "Ti on a site of La", "symbol": "Ti_La", "level": "(-1/-2)", "series": ["Capture at the levels of Ti_La in hexagonal La₂O₃", "Capture at the (-1/-2) level of Ti_La in hexagonal La₂O₃, alone and with a neighbouring defect", "Capture at the (-1/-2) level of defects on a site of La in hexagonal La₂O₃", "Capture at the (-1/-2) level of Ti on a cation's site, in several hosts"], "method": "Every value is calculated by DFT, and not measured, in our plane-wave PAW DFT code. Each is under its method's name: the screened hybrid HSE06; DD-r²SCAN, which is r²SCAN with a share of 1/ε∞ = 0.225 of unscreened exact exchange; the middle-range hybrid HISS; or plain r²SCAN, whose gap is too narrow. The cell has 120 sites, on r²SCAN's lattice, with one mean-value k-point and smooth cutoffs centred on 510 eV (HSE06 and HISS) and 540 eV (DD-r²SCAN and r²SCAN). Each charge's start came from a search of many sites, shapes and spins in r²SCAN and HSE06. HSE06 relaxed those starts. To find two states that a downhill path joins, one charge's structure is then given the other charge and relaxed. Each method relaxed both states at those spins, and followed each along the line through the minima, with closed shells kept unpolarised. Lower electronic states were searched for at both minima's structures, and not at the other points. The points take a looser SCF tolerance than the default, which moved a test's energy by under 0.2 meV. Where the carrier leaves its orbital on the defect, the difference of the two curves is extended as a straight line. Levels have Kumagai and Oba's correction (Phys. Rev. B 89, 195205), and count from that method's own band edges. The ions beyond the cell are added, as a second vibration that a point charge displaces, to the relaxation energies, Huang–Rhys factors, light, barriers and cross-sections. Cross-sections follow Alkauskas, Yan and Van de Walle (Phys. Rev. B 90, 075202), on each method's anharmonic curves. All take HSE06's electron–phonon coupling with the bands within 26 meV of the edge, uncorrected for the cell's charge, and a point charge's Sommerfeld factor at HSE06's harmonic mean mass. That analysis is by our own code. There is no spin–orbit coupling, dispersion term, vibrational entropy or narrowing of the gap by vibrations.", "lab_check": {"result": "This kind missed most of the marks that were set before it was compared with measurements. Only its levels passed. The figures are HSE06's, mostly for Si, Ge and GaN, and no gate oxide or silicon nitride was checked.", "levels": "Passed in HSE06 and DD-r²SCAN, and missed in the other two. 55 of 57 were found, and missed by 0.13 eV on average (10% of the gap), and by up to 0.67. DD-r²SCAN's missed by 0.13, HISS's by 0.18 and r²SCAN's by 0.28. Differences within a host missed by 0.14 eV, which is 90% of their mean size, though those over 0.2 eV had the right sign in 93% of pairs. The only three in oxides (Ga₂O₃ and ZnO) were all about 0.4 eV too shallow (34 to 71% of their depth). HSE06's gaps of GaN and AlN are 8% too narrow, and the other hybrids' 5 to 16% too wide. Oxides' gaps may be further off.", "relaxation_energies": "Missed. 20 were too large by 0.17 eV on average (53% of the measured mean), as an offset and not a factor, and the other hybrids' were larger still. In GaN about 0.07 eV of that comes from how the measured ones are defined. Changes within a host were good to 28%, and those over 0.1 eV had the right sign in 96% of pairs. Ten phonon energies were 37% too low, largely as they leave out the ions beyond the cell.", "light": "Missed. All 16 energies were too low, by 0.45 eV on average (17%; DD-r²SCAN's missed by 12% and HISS's by 11%) and by up to 1.3 in ZnO, though changes over 0.2 eV within a host all had the right sign. Ten widths in GaN were within 11% on average, but their order was unreliable.", "cross_sections": "Missed badly. 30 of 44 got a value. The 16 that release under three times their relaxation energy were off by a median factor of 10, and by up to 10⁵. The other 14 were off by a median factor of about 6,000, and by up to 10¹⁰ or more, nearly all too low, as were all 7 at attractive centres.", "barriers": "Missed. The cross-sections' own had a value for only 11, which missed by 0.02 eV on average, or as much as their size. Of the 16 classical barriers on the curves, 8 were under 0.1 eV, and the rest were 0.12 to 2.3 eV. So a high barrier or a small cross-section here doesn't show that the real capture is slow."}, "known_error": "A random sample, of 69 levels of 25 defects, was repeated in HSE06 in a cell about twice as large, at one k-point. In gaps over 2 eV the levels moved by 0.3% of the gap on average, the relaxation energies by 1.5% of their mean and the barriers by 5% of theirs. In narrower gaps those were 1.3%, 7% and 27%, the last mostly in a few cases. Cross-sections typically moved under twofold, but at worst by over 10⁵ (in Ge). By the later, fuller set of those repeats, about one in nine distances between the minima, and one in seven Huang–Rhys factors, moved by 10% or more. Searching 26 crossings in all coordinates changed their barriers by about 20% of their mean, and lowered 5 by over 0.1 eV. In a small cell, VASP's HSE06 repeated 172 sums of the two relaxation energies to 0.3% of their mean in the wider gaps, and to 0.5% in the narrower. In one more it ended in another electronic state, and was 55% higher. A barrier that rests on an extended curve is rough. Searching 47 defects again, with three times the random moves, found a state that was over 0.1 eV lower at 5 of their 154 stable charges (3%), all in oxides.", "definitions": "Q is the mass-weighted distance along the straight line from the higher charge's minimum (x = 0) to the lower's (x = 1). A charge's relaxation energy is its energy at the other's structure above its own minimum. Its phonon energy is from the cell's curvature along Q about that minimum, and its Huang–Rhys factor counts the phonons in its relaxation. A barrier on the curves is the least classical energy at which the two states meet, with the carrier at its band's edge. Tunnelling or a crossing off the line can make a real activation energy far lower, and a repulsive centre's field adds to it. Marcus's is (released − λ)²/4λ, for the mean relaxation energy λ, where the two are within twofold. A capture is inverted if it releases more than the final charge's relaxation energy. Light's energies are vertical ones, between the level and that band's edge. They're given where they lie in the gap and both charges keep the carrier on the defect, and don't show that it glows. A width is at half height, for a Gaussian. It takes one vibration along the line for all those in the cell, and so is narrower than they would give wherever soft and stiff ones both take part. A cross-section is for direct capture by many phonons alone, into one final structure, and is the coefficient over √(3kT/m), with the density-of-states mass. It leaves out capture through excited or hydrogen-like states, other vibrations, Auger capture and light, so a real one can be far larger. The carrier is taken to be in its band, though many oxides trap holes by themselves. A host's atom between the sites, with an empty site beside it, has sometimes just swung aside by about 1 Å, with its bonds whole. A small v is a vacancy.", "notes_with_values_in_HSE06_unless_they_name_another_method": ["In this host HSE06 traps a hole with no defect, about 0.29 eV from its band's edge. So a defect binds one only by as much as its level is deeper than that.", "Some of these results are doubtful; see the notes after them."], "band_gap_eV": {"HSE06": 5.24, "DD-r²SCAN": 6.03, "HISS": 5.89, "r²SCAN": 4.23}, "level_above_valence_band_eV": {"HSE06": 4.83, "DD-r²SCAN": 5.29, "HISS": 5.38, "r²SCAN": 4.1}, "distance_between_the_minima_u½Å": {"HSE06": 2.96, "DD-r²SCAN": 2.81, "HISS": 2.84, "r²SCAN": 2.67}, "longest_move_of_an_atom_Å": {"HSE06": 0.33, "DD-r²SCAN": 0.32, "HISS": 0.29, "r²SCAN": 0.34}, "part_of_each_relaxation_energy_from_ions_beyond_the_cell_eV": 0.31, "states": [{"charge": -1, "net_spin_μB": 0, "structure_in_HSE06": "One Ti lies 0.95 Å from a 7-fold site of La, with 4 O at 1.95 to 2.03 Å and 2 La at 3.24 to 3.25 Å.", "relaxation_energy_eV": {"HSE06": 1.04, "DD-r²SCAN": 1.06, "HISS": 1.08, "r²SCAN": 0.89}, "phonon_energy_meV": {"HSE06": 30, "DD-r²SCAN": 32, "HISS": 31, "r²SCAN": 31}, "Huang_Rhys_factor": {"HSE06": 29.0, "DD-r²SCAN": 28.0, "HISS": 29.0, "r²SCAN": 24.0}}, {"charge": -2, "net_spin_μB": 1, "structure_in_HSE06": "One Ti lies 0.95 Å from a 7-fold site of La, with 4 O at 1.94 to 2.33 Å and 2 La at 3.23 to 3.24 Å.", "relaxation_is_a_rough_one_from_an_extended_curve_in": "r²SCAN", "relaxation_energy_eV": {"HSE06": 0.97, "DD-r²SCAN": 1.01, "HISS": 1.01, "r²SCAN": 0.77}, "phonon_energy_meV": {"HSE06": 24, "DD-r²SCAN": 26, "HISS": 27, "r²SCAN": 23}, "Huang_Rhys_factor": {"HSE06": 32.0, "DD-r²SCAN": 32.0, "HISS": 31.0, "r²SCAN": 25.0}}], "electron_capture": {"reaction": "Ti_La(-1) + e⁻ → Ti_La(-2)", "centre": "repulsive", "energy_released_eV": {"HSE06": 0.41, "DD-r²SCAN": 0.74, "HISS": 0.51, "r²SCAN": 0.12}, "barrier_rests_on_an_extended_curve_in": "r²SCAN", "barrier_on_the_curves_eV": {"HSE06": 0.09, "DD-r²SCAN": 0.02, "HISS": 0.07}, "Marcus's_barrier_eV": {"HSE06": 0.09, "DD-r²SCAN": 0.02, "HISS": 0.07, "r²SCAN": 0.15}, "absorbed_light_that_frees_the_carrier_eV": {"HSE06": 1.45, "DD-r²SCAN": 1.8, "HISS": 1.59, "r²SCAN": 1.01}, "direct_multiphonon_cross_section_at_300_K_cm²": {"HSE06": 5.1e-18, "DD-r²SCAN": 6.6e-17, "HISS": 1e-17, "r²SCAN": 3.4e-19}, "its_range_among_the_hybrids_in_decades": 1.1, "in_HSE06": {"coupling_eV_per_u½Å": 0.011, "coupling_taken_at": "Ti_La(-2)", "Sommerfeld_factor_at_300_K": 0.052, "coefficient_at_300_K_cm³_per_s": 5.8e-11, "cross_section_cm²": {"150 K": 5.8e-19, "450 K": 1.4e-17}, "its_activation_energy_near_300_K_eV": 0.07}}, "hole_capture": {"reaction": "Ti_La(-2) + h⁺ → Ti_La(-1)", "centre": "attractive", "energy_released_eV": {"HSE06": 4.83, "DD-r²SCAN": 5.29, "HISS": 5.38, "r²SCAN": 4.1}, "barrier_on_the_curves_eV": {"HSE06": "over 2.5", "DD-r²SCAN": "over 2.5", "HISS": "over 2.5", "r²SCAN": "over 2.5"}, "Marcus's_barrier_eV": {"HSE06": "over 2.5", "DD-r²SCAN": "over 2.5", "HISS": "over 2.5", "r²SCAN": "over 2.5"}, "emitted_light_eV": {"HSE06": 3.79, "DD-r²SCAN": 4.23, "HISS": 4.3, "r²SCAN": 3.21}, "its_width_at_0_K_eV": {"HSE06": 0.45, "DD-r²SCAN": 0.46, "HISS": 0.47, "r²SCAN": 0.43}, "doubts_on_the_cross_section": "In HSE06 the capture releases over three times its relaxation energy, where one vibration gives far too little, and other routes usually take over. An attractive centre often captures much faster through its hydrogen-like states.", "direct_multiphonon_cross_section_at_300_K_cm²": {"HSE06": "under 1e-24", "DD-r²SCAN": "under 1e-24", "HISS": "under 1e-24", "r²SCAN": "under 1e-24"}, "in_HSE06": {"coupling_eV_per_u½Å": 0.0063, "coupling_taken_at": "Ti_La(-2)", "Sommerfeld_factor_at_300_K": 17.0}}, "agreement_between_methods": {"the_level_lies": {"in the gap's upper half": "HSE06, DD-r²SCAN, HISS and r²SCAN"}, "the_lower_barrier_on_the_curves_is": {"the electron's": "HSE06, DD-r²SCAN, HISS and r²SCAN"}, "the_electron's_capture_is": {"not inverted": "HSE06, DD-r²SCAN, HISS and r²SCAN"}, "the_hole's_capture_is": {"inverted": "HSE06, DD-r²SCAN, HISS and r²SCAN"}, "range_of_λ_among_the_hybrids_as_percent_of_its_mean": 4}, "atoms_in_HSE06": {"orbital_that_takes_the_carrier": "By Löwdin's projections at x = 0.5 and one k-point, which can make like atoms differ, it has 82% on Ti1 (mostly d), and 1% on the half of the atoms that is furthest from the defect.", "bonds_and_near_distances_that_change_most_Å_from_-1_to_-2": ["O3–La7 3.136 → 2.744", "O3–Ti1 1.979 → 2.332", "O3–La6 2.886 → 2.776", "La3–O7 2.815 → 2.914", "La5–O3 2.844 → 2.747", "La3–O6 2.620 → 2.717"], "columns": "atom | place at x = 0, in Å from the defect's middle | move to x = 1, in Å | moments at x = 0 and 1, in μB | Bader charges likewise", "nearest_atoms": ["Ti1 | 0.00 0.00 0.00 | -0.01 0.01 -0.02 | 0.00 1.04 | 1.55 1.25", "O1 | 1.16 1.55 -0.21 | 0.00 0.00 0.06 | 0.00 -0.01 | -1.40 -1.42", "O2 | -0.76 -1.78 -0.23 | -0.01 0.00 0.05 | 0.00 -0.01 | -1.40 -1.42", "O3 | 1.05 -0.61 1.56 | 0.19 -0.12 0.24 | 0.00 0.02 | -1.45 -1.49", "O4 | -0.70 0.41 -1.85 | -0.09 0.05 -0.06 | 0.00 0.02 | -1.41 -1.42", "La1 | 1.26 -2.97 0.33 | 0.02 0.03 0.00 | 0.00 0.00 | 2.09 2.04", "La2 | 3.20 0.40 0.35 | -0.02 -0.04 -0.01 | 0.00 0.00 | 2.09 2.04", "La3 | -0.72 -1.81 -2.70 | 0.04 0.04 0.03 | 0.00 -0.03 | 2.11 2.06", "La4 | 1.22 1.54 -2.70 | -0.01 -0.05 0.04 | 0.00 -0.03 | 2.11 2.06", "O5 | -2.91 1.65 -0.27 | -0.02 0.01 0.00 | 0.00 0.01 | -1.38 -1.38", "La5 | 1.14 1.62 3.33 | 0.02 -0.05 -0.02 | 0.00 0.02 | 2.15 2.14", "La6 | -0.86 -1.84 3.35 | 0.05 0.01 -0.02 | 0.00 0.02 | 2.15 2.14", "O6 | -2.60 -0.69 -4.14 | -0.05 0.00 -0.05 | 0.00 0.00 | -1.47 -1.48", "La7 | 3.24 -1.88 3.41 | -0.06 0.03 -0.02 | 0.00 0.01 | 2.12 2.12", "O7 | -0.75 -4.15 -4.26 | -0.01 -0.04 -0.03 | 0.00 0.00 | -1.47 -1.47"]}, "curves_in_HSE06": {"columns": "x | Q in u½Å | the cell's energy in eV above its own minimum, of Ti_La(-1) | of Ti_La(-2). Brackets mark a point that the curve leaves out, as one charge's electrons are changing their state there or before it, and a dash one that wasn't obtained.", "points": ["-1.25 | -3.69 | 2.665 | –", "-0.99 | -2.93 | 1.457 | –", "-0.71 | -2.10 | 0.651 | –", "-0.41 | -1.21 | 0.186 | (0.752)", "0.00 | 0.00 | 0.000 | 0.658", "0.25 | 0.74 | 0.055 | 0.359", "0.50 | 1.48 | 0.204 | 0.156", "0.75 | 2.22 | 0.432 | 0.038", "1.00 | 2.96 | 0.730 | 0.000", "1.48 | 4.38 | 1.488 | 0.141", "1.98 | 5.86 | 2.585 | 0.628", "2.42 | 7.17 | 3.926 | 1.454", "2.82 | 8.36 | 5.586 | 2.673"]}, "host_crystal": {"primitive_cell_Å": ["3.9352 0.0000 0.0000", "-1.9676 3.4080 0.0000", "0.0000 0.0000 6.1270"], "supercell_matrix": [[2, 4, 0], [2, -2, 0], [-1, -2, -2]], "nearest_image_Å": 13.6, "means_over_directions_in_r²SCAN": {"optical_permittivity": 4.45, "static_permittivity": 26.2, "mean_longitudinal_optical_phonon_meV": 64}, "masses_of_one_band_and_valley_in_HSE06": {"electron": {"density_of_states": 1.0, "harmonic_mean": 1.0}, "hole": {"density_of_states": 2.3, "harmonic_mean": 1.9}}}, "notes_on_the_results": {"notes_with_values_in_HSE06_unless_they_name_another_method": ["In the search for starts Ti_La(-1) had another spin within 0.1 eV, so its spin is undecided.", "At its own structure Ti_La(-1) has a lower electronic state than the one whose values are given: by 0.03 eV in DD-r²SCAN (net spin 0 μB) and 0.03 eV in HISS (net spin 0 μB).", "At the other charge's structure Ti_La(-1) has a lower electronic state than the one whose values are given: by 0.14 eV in HSE06 (net spin 2 μB), 0.27 eV in DD-r²SCAN (net spin 2 μB), 0.33 eV in HISS (net spin 2 μB) and 0.13 eV in r²SCAN (net spin 0 μB).", "At the other charge's structure Ti_La(-2) has a lower electronic state than the one whose values are given: by 0.08 eV in HSE06 (net spin 1 μB).", "When the lowest Ti_La(-1) was given an electron, it relaxed to a state 0.19 eV above the lowest Ti_La(-2)."]}, "run_times": ["HSE06 relaxation and search for lower electronic states in our DFT code, 4 runs (120 atoms): 41 to 80 s each on one H100.", "HSE06 in our DFT code: both charges' relaxations, the points of both curves, and the searches for lower electronic states (120 atoms): 289 s on one H100.", "HSE06 relaxation of the perfect supercell, and band edges in the primitive cell, in our DFT code (120 atoms): 19 s on one H200.", "HSE06 electron–phonon couplings with the band edges in our DFT code (120 atoms): 150 s on one H100.", "DD-r²SCAN in our DFT code: both charges' relaxations, the points of both curves, and the searches for lower electronic states (120 atoms): 688 s on one H100.", "DD-r²SCAN relaxation of the perfect supercell, and band edges in the primitive cell, in our DFT code (120 atoms): 19 s on one H200.", "HISS in our DFT code: both charges' relaxations, the points of both curves, and the searches for lower electronic states (120 atoms): 640 s on one H100.", "HISS relaxation of the perfect supercell, and band edges in the primitive cell, in our DFT code (120 atoms): 31 s on one H200.", "r²SCAN in our DFT code: both charges' relaxations, the points of both curves, and the searches for lower electronic states (120 atoms): 1,515 s on 32 vCPUs (AMD EPYC 9755).", "r²SCAN relaxation of the perfect supercell, and band edges in the primitive cell, in our DFT code (120 atoms): 18 s on 32 vCPUs (AMD EPYC)."]}